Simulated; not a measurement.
{"formula": "CaPd2Ge2", "space_group": "I4/mmm", "property": "surface energy and work function", "of": {"face": "(1 0 1)", "termination": "half a plane of Ca, with Pd at 0.99 Å beneath it as cut"}, "method": {"name": "r²SCAN on a slab", "program": "dft", "known_error": "In our r²SCAN tests, work functions were 0.2 eV too low on average and up to 0.7 (37 faces of 16 crystals), and five elements' mean surface energies within 21% of measurement; compounds' are untested."}, "notes": ["The surface stress is rough: in our test on one face of a metal, it went from 0.8 to 1.9 N/m with the mesh and the thickness.", "The cut leaves half of one plane on each side, and a face that ends in a whole plane can have very different values.", "The cut breaks 16.9 Ca–Ge (3.29 Å), 16.9 Ca–Pd (3.33 Å), 8.4 Pd–Ge (2.50 Å) and 8.4 Pd–Pd (3.04 Å) bonds per nm², for the two new faces together.", "The slab is bare and stoichiometric. A learned potential (PET-OMat) chose its cut and starting positions, from which r²SCAN relaxed it. A reconstruction may have been missed, and no other thickness was tried."], "caution": "The crystal's structure or ground state is in some doubt; see the notes after the results.", "values": {"surface_energy_J_per_m2": 1.06, "work_function_eV": 3.36, "tensile_surface_stress_averaged_over_directions_N_per_m": 0.5, "outer_atoms_move_out_from_slab_middle_A": {"Ca": -0.36}}, "structure": {"cell": {"a": 4.294, "c": 10.165}, "sites": [["Ca", "2a", 0, 0, 0], ["Pd", "4d", 0, 0.5, 0.25], ["Ge", "4e", 0, 0, 0.3766]], "relaxed_in": "r²SCAN", "starting_structure": "a calculated one from the Materials Project", "slab": {"atoms": 40, "thickness_A": 15.8, "surface_cell": {"a": 4.29, "b": 11.04, "gamma": 90.0}}}, "ground_state": {"method": "r²SCAN", "program": "dft", "energy_above_hull_meV_per_atom": 0, "magnetic_order": "none"}, "notes_on_the_results": {"notes": ["Another cut of this face gives 1.08 J/m², as the mean of its two sides.", "The remaining notes are on the crystal's structure and ground state.", "Learned potentials relaxed some other structures of this formula and put them higher, and DFT didn't calculate them, so one may still be lower."]}, "run_times": {"this_property": ["The learned potential PET-OMat, first guess at the structure, which DFT may not use (5 atoms): 8 s on 4 vCPUs (AMD EPYC).", "The learned potential PET-OMat, screening and relaxations of candidate slabs, 3 runs (at most 112 atoms): from 28 s (1 face) to 3.0 min (13 faces) on 16 vCPUs, summing to 4.4 min.", "r²SCAN relaxation in a fixed cell, 5 runs (cell with vacuum): from 16 s (15 atoms, 81 k-points, 4 steps) to 59 s (40 atoms, 36 k-points, 4 steps) on 16 vCPUs (AMD EPYC), summing to 3.7 min.", "r²SCAN single point, 6 runs: from 22 s (10 atoms, 1,053 k-points) to 75 s (30 atoms, 91 k-points, cell with vacuum) on 16 vCPUs (AMD EPYC), summing to 4.9 min.", "r²SCAN single point, 4 runs: from 16 s (5 atoms, 13×13×13 k-mesh) to 61 s (5 atoms, 2,275 k-points) on 4 vCPUs (AMD EPYC), summing to 2.9 min.", "Together these used 3.7 vCPU-hours.", "These runs were for 5 cuts of its faces together."]}}